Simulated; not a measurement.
{"formula": "LuB6O9(OH)3", "space_group": "R3c", "property": "spin–orbit splittings at the band edges", "method": {"name": "r²SCAN with spin–orbit coupling", "program": "dft", "known_error": "In our tests on 11 semiconductors with no atom heavier than tellurium, r²SCAN's split-off energies were typically 5% under the measured ones (in Carrier and Wei, arXiv:cond-mat/0403409), while its gaps are usually too narrow, and its spin splittings have had only one test against measurement (Sakano et al., arXiv:1205.3005)."}, "notes": ["The bands, and so the gap, were made self-consistent with spin–orbit coupling, with no atom moved.", "r²SCAN puts lutetium's filled 4f level too high, so it may form the valence top here or mix into it, where a real crystal's doesn't.", "Coordinates of k are in the reciprocal axes of the conventional cell.", "The remaining notes are on the crystal's structure and ground state.", "The gap in r²SCAN is typically 20 to 30% too narrow, by our tests."], "values": {"r²SCAN_gap_without_the_coupling_eV": 6.7, "r²SCAN_gap_with_the_coupling_eV": 6.68, "valence_top_at": "near k = (0.21, 0.08, 0)", "conduction_bottom_at": "Γ", "valence_spin_splitting_meV": 3, "conduction_spin_splitting_meV": 0, "conduction_spin_splitting_coefficient_α_eV_Å": "under 0.05"}, "structure": {"cell": {"a": 8.379, "c": 20.381}, "sites": [["Lu", "6a", 0, 0, 0.0004], ["H", "18b", 0.0983, 0.5413, 0.0531], ["B", "18b", 0.0074, 0.2967, 0.5826], ["B", "18b", 0.1006, 0.4207, 0.8], ["O", "18b", 0.0555, 0.2268, 0.9258], ["O", "18b", 0.0856, 0.2218, 0.0814], ["O", "18b", 0.0879, 0.3462, 0.1837], ["O", "18b", 0.1329, 0.3344, 0.3004]], "relaxed_in": "r²SCAN", "starting_structure": "a guess, made by putting other elements into another crystal's structure, and relaxing or resizing it with learned potentials"}, "ground_state": {"method": "r²SCAN", "program": "dft", "energy_above_hull_meV_per_atom": 0, "magnetic_order": "none"}, "notes_on_the_results": {"notes": ["Without the coupling, neither edge is a threefold level that lies clear of the other bands, so no split-off energy is given.", "Spins at the valence edge: the band's two branches lie 3.4 meV apart. The edge is a valley away from the k-points at which time reversal makes them meet, so it has no linear coefficient.", "Spins at the conduction edge: the band's two branches lie within 1 meV of each other. Near Γ they have no splitting that is linear in k, or one with a coefficient under 0.05 eV Å."]}, "run_times": {"this_property": ["r²SCAN+SOC single point with band energies (44 atoms, 3×3×3 k-mesh, with a search for the band edges over many further k-points): 2.1 min on 16 vCPUs (Intel Xeon)."]}}